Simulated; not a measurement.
{"material": "Fe(110) on Si₂N₂O(110) (sinoite structure)", "family": "metal films on covalent crystals", "design": {"metal": "Fe(110)", "substrate": "Si2N2O(110)"}, "interface": "Fe(110) on Si₂N₂O(110) (sinoite structure)", "metal_structure": "bcc", "model": "A clean film on a clean face, at 0 K. It is strained to a common cell with at least six of its atoms to a layer, and never to a smaller one or a multiple of that, even where the two lattices match, so it usually meets the face at many different sites. The work of adhesion is the work to part them, or twice the metal's surface energy if that is less. The contact angle follows from it by the Young–Dupré equation.", "method": "r²SCAN+rVV10 with PAW at 450 eV, in the DFT code. The learned potential PET-MAD searched for the face's reconstruction and the film's placing, and DFT relaxed the lowest that it found, with the ceramic's lower half held and the film's outer layers rigid. There is no dipole correction. Each material's crystal and surface energy, and an insulator's band edges, were calculated once beforehand, and aren't among this design's timed runs.", "check_against_measurements": {"summary": "This method failed its check. The work of adhesion was compared with published wetting, mostly read at second hand. Nearly all is of liquid drops, whose works were divided by 0.78, the median ratio of the liquids' measured tensions to the calculated surface energies. On 27 pairs, changes were 0.65 J/m² off, where 0.45 was allowed and predicting none gives 0.61, and the values were 0.7 J/m² too high on average, perhaps because the measured faces were oxidised. Changes of metal on one crystal were 0.44 off, against 0.70, and changes of crystal 0.92, against 0.36. The angle was not scored, and the height and the barrier are unchecked. Only six of the listed crystals were compared, and no film of Sb, Bi or a compound.", "properties": {}}, "warnings": ["PET-MAD has no spin and distorts iron films, so this placing is little better than random. A defect left in the film can lower the work by about 0.25 J/m².", "The pair was screened for reactions by a potential with no spin, which can miss this metal's."], "work_of_adhesion_J_per_m2": 2.31, "work_to_part_J_per_m2": 2.31, "work_to_part_before_sides_relax_J_per_m2": 3.4, "work_to_part_by_PET_MAD_J_per_m2": 2.46, "given_back_as_sides_relax_J_per_m2": {"film": 0.18, "ceramic": 0.91}, "contact_angle_degrees": 101, "metal_surface_energy_J_per_m2": 2.84, "ceramic_surface_energy_mean_of_both_faces_J_per_m2": 2.17, "first_layer_above_highest_ceramic_atom_angstrom": 1.7, "first_layer_to_nearest_ceramic_atom": {"Fe–N": {"least_angstrom": 2.04, "mean_angstrom": 2.68, "film_atoms": 13, "film_atoms_near_the_least": 5, "near_means_within_angstrom": 0.35}, "Fe–Si": {"least_angstrom": 2.22, "mean_angstrom": 2.75, "film_atoms": 13, "film_atoms_near_the_least": 4, "near_means_within_angstrom": 0.35}, "Fe–O": {"least_angstrom": 2.38, "mean_angstrom": 3.15, "film_atoms": 13, "film_atoms_near_the_least": 3, "near_means_within_angstrom": 0.35}}, "in_the_top_angstrom_of_a_cell_of_the_bare_face": "1 N, 1 Si and 1 O", "area_angstrom2": 75.8, "film_principal_strains": [0.0284, -0.0166], "angle_as_laid_between_film_shortest_in_plane_bond_and_face_shortest_repeat_degrees": 28.3, "k_mesh": [5, 2, 1], "electron_barrier_with_HSE06_edges_eV": 3.67, "ceramic_HSE06_gap_on_its_mesh_eV": 6.68, "barrier_range_over_the_middle_atoms_eV": 0.41, "barrier_definition": "The bulk's HSE06 conduction edge, lined up on the electrostatic potential at the slab's middle atoms, less the slab's r²SCAN+rVV10 Fermi level. The range is the span of those atoms' line-ups. That span is between single sites of a thin, relaxed slab, and isn't the mean's error. In 173 test designs the innermost atoms alone moved the mean by at most about 0.25 eV.", "bulk_HSE06_and_r2SCAN_edges_seconds_on_16_CPUs": 11, "crystals": ["Si₂N₂O is indexed in Cmc21, with a = 8.867 Å, b = 5.481 Å, c = 4.845 Å, as DFT relaxed it. It started from the Crystallography Open Database's entry 2000185, which PET-MAD relaxed first."], "structure_relaxed_by_PET_MAD": {"cell_angstrom": [[4.845, 0.0, 0.0], [0.0, 15.636, 0.0], [0.0, 0.0, 26.133]], "elements": ["N", "N", "N", "Si", "Si", "Si", "O", "O", "O", "N", "N", "N", "Si", "Si", "Si", "Si", "Si", "Si", "N", "N", "N", "O", "O", "O", "Si", "Si", "Si", "N", "N", "N", "N", "N", "N", "Si", "Si", "Si", "O", "O", "O", "N", "N", "N", "Si", "Si", "Si", "Si", "Si", "Si", "N", "N", "N", "O", "O", "O", "Si", "Si", "Si", "N", "N", "N", "Fe", "Fe", "Fe", "Fe", "Fe", "Fe", "Fe", "Fe", "Fe", "Fe", "Fe", "Fe", "Fe", "Fe", "Fe", "Fe", "Fe", "Fe", "Fe", "Fe", "Fe", "Fe", "Fe", "Fe", "Fe", "Fe", "Fe", "Fe", "Fe", "Fe", "Fe", "Fe", "Fe", "Fe", "Fe", "Fe", "Fe", "Fe", "Fe", "Fe", "Fe", "Fe", "Fe", "Fe", "Fe", "Fe", "Fe", "Fe", "Fe", "Fe", "Fe", "Fe"], "positions_angstrom": [[0.734, 3.495, 5.5], [0.734, 8.707, 5.5], [0.734, 13.919, 5.5], [2.236, 3.856, 5.913], [2.236, 9.068, 5.913], [2.236, 14.28, 5.913], [2.818, 0.126, 6.029], [2.818, 5.338, 6.029], [2.818, 10.55, 6.029], [3.185, 2.692, 6.653], [3.185, 7.904, 6.653], [3.185, 13.117, 6.653], [0.035, 2.925, 6.9], [0.035, 8.137, 6.9], [0.035, 13.349, 6.9], [2.43, 1.242, 7.186], [2.43, 6.454, 7.186], [2.43, 11.666, 7.186], [0.75, 1.427, 7.472], [0.75, 6.64, 7.472], [0.75, 11.852, 7.472], [0.222, 4.005, 8.137], [0.222, 9.217, 8.137], [0.222, 14.43, 8.137], [4.843, 0.339, 8.589], [4.843, 5.551, 8.589], [4.843, 10.763, 8.589], [3.167, 0.718, 8.65], [3.167, 5.931, 8.65], [3.167, 11.143, 8.65], [0.754, 0.558, 10.13], [0.729, 5.75, 10.134], [0.751, 10.944, 10.153], [2.43, 0.905, 10.179], [2.409, 6.104, 10.196], [2.436, 11.297, 10.218], [2.693, 2.421, 10.673], [2.685, 7.612, 10.743], [2.748, 12.793, 10.767], [3.13, 4.991, 11.302], [3.18, 10.197, 11.362], [3.202, 15.45, 11.267], [0.029, 15.655, 11.584], [-0.033, 5.174, 11.563], [0.018, 10.444, 11.635], [2.368, 3.518, 11.819], [2.437, 8.721, 11.907], [2.474, 13.997, 11.827], [0.68, 3.71, 12.061], [0.742, 8.965, 12.163], [0.796, 14.203, 12.069], [0.294, 1.137, 12.788], [0.295, 6.282, 12.746], [0.357, 11.614, 12.768], [4.794, 2.714, 13.29], [4.871, 7.817, 13.265], [4.951, 13.214, 13.317], [3.077, 2.991, 13.288], [3.098, 8.064, 13.381], [3.269, 13.649, 13.312], [6.437, 8.885, 14.852], [3.924, 8.187, 15.206], [7.043, 6.536, 14.845], [5.678, 11.382, 14.891], [3.313, 10.498, 15.213], [5.583, 13.881, 15.37], [2.852, 12.648, 14.877], [5.089, 16.389, 14.955], [7.996, 14.959, 14.874], [5.072, 18.891, 15.4], [7.605, 17.405, 14.86], [4.505, 21.342, 15.122], [7.49, 19.79, 14.848], [7.549, 9.072, 16.902], [5.71, 7.52, 16.664], [3.258, 6.653, 16.832], [7.058, 11.459, 16.834], [5.16, 9.908, 16.639], [7.33, 13.749, 16.809], [4.552, 12.327, 16.76], [6.745, 16.051, 16.654], [4.365, 15.086, 16.814], [6.739, 18.468, 16.759], [4.039, 17.38, 16.819], [6.188, 20.798, 16.633], [3.688, 19.942, 16.839], [6.174, 8.984, 18.615], [3.938, 7.782, 18.615], [6.547, 6.579, 18.615], [5.801, 11.39, 18.615], [3.565, 10.187, 18.615], [5.428, 13.796, 18.615], [3.192, 12.593, 18.615], [5.056, 16.201, 18.615], [7.665, 14.998, 18.615], [4.683, 18.607, 18.615], [7.292, 17.404, 18.615], [4.31, 21.012, 18.615], [6.919, 19.81, 18.615], [7.478, 8.383, 20.633], [5.242, 7.18, 20.633], [3.006, 5.977, 20.633], [7.106, 10.789, 20.633], [4.87, 9.586, 20.633], [6.733, 13.194, 20.633], [4.497, 11.991, 20.633], [6.36, 15.6, 20.633], [4.124, 14.397, 20.633], [5.988, 18.005, 20.633], [3.751, 16.803, 20.633], [5.615, 20.411, 20.633], [3.379, 19.208, 20.633]]}, "structure_relaxed_by_DFT": {"cell_angstrom": [[4.845, 0.0, 0.0], [0.0, 15.636, 0.0], [0.0, 0.0, 26.133]], "elements": ["N", "N", "N", "Si", "Si", "Si", "O", "O", "O", "N", "N", "N", "Si", "Si", "Si", "Si", "Si", "Si", "N", "N", "N", "O", "O", "O", "Si", "Si", "Si", "N", "N", "N", "N", "N", "N", "Si", "Si", "Si", "O", "O", "O", "N", "N", "N", "Si", "Si", "Si", "Si", "Si", "Si", "N", "N", "N", "O", "O", "O", "Si", "Si", "Si", "N", "N", "N", "Fe", "Fe", "Fe", "Fe", "Fe", "Fe", "Fe", "Fe", "Fe", "Fe", "Fe", "Fe", "Fe", "Fe", "Fe", "Fe", "Fe", "Fe", "Fe", "Fe", "Fe", "Fe", "Fe", "Fe", "Fe", "Fe", "Fe", "Fe", "Fe", "Fe", "Fe", "Fe", "Fe", "Fe", "Fe", "Fe", "Fe", "Fe", "Fe", "Fe", "Fe", "Fe", "Fe", "Fe", "Fe", "Fe", "Fe", "Fe", "Fe", "Fe", "Fe", "Fe"], "positions_angstrom": [[0.734, 3.495, 5.5], [0.734, 8.707, 5.5], [0.734, 13.919, 5.5], [2.236, 3.856, 5.913], [2.236, 9.068, 5.913], [2.236, 14.28, 5.913], [2.818, 0.126, 6.029], [2.818, 5.338, 6.029], [2.818, 10.55, 6.029], [3.185, 2.692, 6.653], [3.185, 7.904, 6.653], [3.185, 13.117, 6.653], [0.035, 2.925, 6.9], [0.035, 8.137, 6.9], [0.035, 13.349, 6.9], [2.43, 1.242, 7.186], [2.43, 6.454, 7.186], [2.43, 11.666, 7.186], [0.75, 1.427, 7.472], [0.75, 6.64, 7.472], [0.75, 11.852, 7.472], [0.222, 4.005, 8.137], [0.222, 9.217, 8.137], [0.222, 14.43, 8.137], [4.843, 0.339, 8.589], [4.843, 5.551, 8.589], [4.843, 10.763, 8.589], [3.167, 0.718, 8.65], [3.167, 5.931, 8.65], [3.167, 11.143, 8.65], [0.752, 0.538, 10.128], [0.734, 5.751, 10.123], [0.755, 10.95, 10.135], [2.428, 0.894, 10.192], [2.413, 6.11, 10.207], [2.435, 11.308, 10.212], [2.698, 2.406, 10.698], [2.708, 7.598, 10.793], [2.733, 12.804, 10.763], [3.131, 4.983, 11.294], [3.185, 10.202, 11.32], [3.19, 15.432, 11.281], [0.019, 15.652, 11.59], [-0.031, 5.18, 11.552], [0.018, 10.436, 11.6], [2.374, 3.517, 11.841], [2.458, 8.749, 11.924], [2.472, 13.978, 11.867], [0.682, 3.719, 12.064], [0.763, 8.981, 12.156], [0.79, 14.203, 12.108], [0.261, 1.14, 12.765], [0.271, 6.322, 12.697], [0.304, 11.581, 12.747], [4.78, 2.713, 13.293], [4.858, 7.855, 13.241], [4.908, 13.156, 13.283], [3.072, 3.05, 13.334], [3.167, 8.312, 13.44], [3.244, 13.609, 13.35], [6.351, 9.031, 15.061], [4.115, 7.842, 15.33], [6.821, 6.662, 15.094], [5.925, 11.46, 15.102], [3.692, 10.21, 15.089], [5.67, 13.844, 15.365], [3.254, 12.612, 15.129], [5.343, 16.311, 15.086], [7.924, 15.016, 14.954], [5.113, 18.698, 15.469], [7.596, 17.486, 15.015], [4.63, 21.066, 15.134], [7.252, 19.861, 14.98], [7.696, 8.465, 17.184], [5.516, 7.243, 17.149], [3.273, 6.049, 17.13], [7.325, 10.845, 17.112], [5.104, 9.66, 17.124], [6.961, 13.246, 17.196], [4.698, 12.059, 17.142], [6.64, 15.666, 17.093], [4.334, 14.483, 17.151], [6.337, 18.035, 17.217], [4.02, 16.886, 17.122], [5.919, 20.481, 17.138], [3.636, 19.31, 17.164], [6.433, 9.059, 19.158], [4.197, 7.856, 19.158], [6.806, 6.654, 19.158], [6.06, 11.465, 19.158], [3.824, 10.262, 19.158], [5.688, 13.87, 19.158], [3.452, 12.668, 19.158], [5.315, 16.276, 19.158], [7.924, 15.073, 19.158], [4.942, 18.682, 19.158], [7.551, 17.479, 19.158], [4.57, 21.087, 19.158], [7.178, 19.884, 19.158], [7.737, 8.458, 21.177], [5.501, 7.255, 21.177], [3.265, 6.052, 21.177], [7.365, 10.863, 21.177], [5.129, 9.66, 21.177], [6.992, 13.269, 21.177], [4.756, 12.066, 21.177], [6.619, 15.674, 21.177], [4.383, 14.472, 21.177], [6.247, 18.08, 21.177], [4.011, 16.877, 21.177], [5.874, 20.486, 21.177], [3.638, 19.283, 21.177]]}, "run_times": ["search of a film's placings with PET-MAD (112 atoms): 143 s on 16 vCPUs (AMD EPYC).", "r²SCAN+rVV10 relaxation of a slab (112 atoms): 1,361 s on 60 vCPUs (AMD EPYC).", "r²SCAN+rVV10 relaxation of a slab, 5 runs (52 to 60 atoms): 51 to 1,719 s each on 16 vCPUs (AMD EPYC, Intel Xeon).", "r²SCAN+rVV10 levels of a slab (112 atoms): 101 s on 60 vCPUs (AMD EPYC)."]}